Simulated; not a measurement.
{"step": "MoF2* → MoF* + F*", "covered_by": "N*, 9 in the cell, or 8.0 a nm²", "face": "Mo(110)", "about": "Part of a network of reactions for the thermal atomic layer deposition of Mo on itself. The slab was cut from the crystal at rev-vdW-DF2's lattice (a = 3.149 Å), and is 6.7 Å thick, with its lowest 50% of atoms held. In rev-vdW-DF2's tests of this slab with Cl, CO and an adatom, a finer k-mesh than the energies' moved an energy of adsorption by up to 0.03 eV (1.5%), a wider cell (where the site was the same) by 0.02 eV (0.8%), and more held layers by 0.02 eV (0.9%), where the percentages are of those energies' mean size. ", "method": "Plane-wave PAW DFT in our DFT code. rev-vdW-DF2 made the structures and vibrations, from starts that learned potentials proposed, and r²SCAN+rVV10, optB88-vdW and RPBE are single points on those structures. optB88-vdW is close kin to rev-vdW-DF2, so their agreement shows little. RPBE has no dispersion, so it binds large fragments too weakly, to the slab and to each other. A star marks what is adsorbed. Energies are electronic, with no zero-point energy unless they say so. PET-MAD ran with D3 dispersion. The slab is Mo64, with its lowest 32 atoms held, in a cell of 1.12 nm² by 25 Å, with a dipole correction. Its k-mesh is 2×2 shifted for structures and 3×3 for energies, which are extrapolated from a Gaussian smearing of 0.2 eV. Each energy had a search for lower electronic states. rev-vdW-DF2's also tested for a magnet, and the other methods have spin only where it found one. In a bond or a structure the slab's atoms are marked (s) and the layer's (l), and z is from the slab's highest atom under the layer alone. Atoms count as bonded within 1.22 times the sum of their covalent radii plus 0.1 Å, and hollows of different stacking aren't told apart. Wavenumbers are with the slab held still, so by the reduced mass the stretch of a bond to one of its atoms is too low, by up to about half where that atom is much the lighter. The layer is held still too, so the stretch of a heavy atom's bond to one of its light atoms can be several times too low. The layer's copies are spectators, and whatever the equation names is added to them. Every structure has that same count, which stay whole on the slab but are arranged anew, and its energy is taken against the layer alone, as its own search arranged it, which needn't be the lowest way. What is added can squeeze the spectators into the rest of a small cell, which can cost more than on a wide face at this coverage. Only a metal atom that is added, bare or in a complex, may bond to spectators, and not if one of its ligands is their like. Any other bond to one counts as another species, and so as another step. Whether such a layer would form, or last at a process's temperature, isn't tested here. Each reactant and product is at its lowest found, in a cell of its own with the whole layer.", "the_layer_alone_in_rev-vdW-DF2": {"copies_by_their_bonds": {"N to 3 Mo": 6, "N to 4 Mo": 3}}, "search": "The learned potential PET-MAD began 18 scans and 40 guesses with the bonds half made, tried tops in 80 further arrangements of the spectators, and refined the lowest. DFT tried 2 of its lowest paths, and a lower one may exist. Moves between sites, of the spectators too, are taken to be faster than the step.", "known_errors": ["Against 15 barriers of small molecules on Ru, Rh, Ir and NiAl, derived from measurements (three are those of functionals that match molecular beams, one of them RPBE), the mean absolute error was 0.41 eV (46% of the mean size) in rev-vdW-DF2, 0.50 (55%) in r²SCAN+rVV10, 0.35 (39%) in optB88-vdW and 0.16 (18%) in RPBE. On average rev-vdW-DF2 put the 7 from the gas 0.56 eV (77%) too low, the 5 splittings on the surface 0.29 eV (31%) too low and the 3 recombinations 0.28 eV (22%) too high. In rev-vdW-DF2, 29 differences between them of over 0.2 eV (0.87 on average) were 58% off, and 86% had the right sign. So rev-vdW-DF2 missed our pass mark (0.2 eV and 25%, with differences under 50% off and 85% right in sign). RPBE met it. Trends between faces are barely tested. No measured case had a halogen, a precursor or a large ligand, or was on Mo or a silicide.", "In all 26 whole reactions that were checked against tabulated enthalpies (of metal halides, carbonyls and RuO₄), all four methods put the way from the gaseous precursor to the film too far uphill, by a mean 1.6 to 1.9 eV a molecule (47% to 57% of the mean size). Their spread doesn't show this error, and how it's shared among the steps is unknown.", "That check is of clean faces. Among spectators only two values were checked, water's binding among O on Ru and CO's barrier to burning among O on Rh (with 0.44 of a layer, against the measured 0.5), and the mean absolute error was 0.18 eV (20% of the mean size) in rev-vdW-DF2, 0.33 (37%) in r²SCAN+rVV10, 0.18 (21%) in optB88-vdW and 0.27 (30%) in RPBE. These are too few for a pass.", "A lower arrangement may exist. A fragment that is no step's reactant has seldom had such a start.", "Of 161 random states and tops on covered faces, a search twice as long from another seed found one lower by over 0.1 eV for 29 (18%), by 1.12 eV at most, and only a higher one for 25. It found one for 1 of the 2 that had none.", "In 14 random cases with no spin in the narrower cells, VASP's r²SCAN+rVV10 gave the saddles' heights over their two ends within 0.008 eV of this program's on average (1.0% of their mean size), and 0.04 eV at worst."], "outcome": "On the lowest proposed path DFT couldn't converge this step's saddle, so the barrier is only an estimate, which may be too high or too low. The top is no stationary point: DFT relaxed it with its reacting coordinates held where PET-MAD's path was highest, and with springs on any other bond within the adsorbate that was about to part. ", "top_above_the_reactants_eV": {"clean": {"rev-vdW-DF2": 0.93, "r²SCAN+rVV10": 0.94, "optB88-vdW": 0.93, "RPBE": 0.79}}, "top_above_the_products_eV": {"clean": {"rev-vdW-DF2": 0.63, "r²SCAN+rVV10": 0.69, "optB88-vdW": 0.63, "RPBE": 0.65}}, "reaction_energy_eV": {"covered": {"rev-vdW-DF2": 0.11, "r²SCAN+rVV10": -0.01, "optB88-vdW": 0.27, "RPBE": 0.31, "range": "0.32 eV, 183% of their mean size (0.28 eV without RPBE)", "signs": "too near zero to tell"}, "clean": {"rev-vdW-DF2": 0.3, "r²SCAN+rVV10": 0.25, "optB88-vdW": 0.3, "RPBE": 0.15}}, "in_rev-vdW-DF2": {"apart": {"MoF2*": "Mo to 4 Mo; F to 1 Mo; Mo to a spectator's N (×2)", "MoF*": "Mo to 4 Mo; Mo to a spectator's N (×2)", "F*": "F to 2 Mo"}, "at_the_top": {"bonds_to_the_slab_Å": {"Mo1–Mo(s)": [2.75, 2.77, 2.79, 2.82], "F2–Mo(s)": [2.0]}, "own_bonds_Å": {"Mo1–F3": 1.87}, "bader_charge_e": 0.15, "bader_charges_e": {"Mo1": 1.42, "F2": -0.67, "F3": -0.61}, "work_function_eV": {"the_layer_alone": 5.47, "with_it": 5.66}, "wavenumbers_cm-1": "65i 82 88 150 196 243 271 451 650", "to_the_nearest_spectators_Å": ["Mo1–N(l) 1.94", "Mo1–N(l) 1.94", "F2–N(l) 2.55"], "structure_Å": "Mo1 0.00 0.00 1.97; F2 3.43 -1.07 2.06; F3 0.40 -0.26 3.78; Mo(s) 1.99 -1.61 0.78; Mo(s) 1.36 0.86 -0.28; Mo(s) -0.43 -1.51 -0.29; Mo(s) -1.52 1.12 -0.07; N(l) -1.64 -0.64 1.17; N(l) 0.13 1.75 1.13; N(l) 3.02 -0.29 -0.34"}}, "doubts": ["Some of these results are doubtful; see the notes after them."], "notes_on_the_results": {"doubts": ["MoF2*, with the layer, moves an atom of the slab by about 1.27 Å, so it doesn't simply lie on the face as that was cut.", "The top, with the layer, moves an atom of the slab by about 1.09 Å, so it doesn't simply lie on the face as that was cut.", "Another path has a saddle in rev-vdW-DF2, at +0.80 eV from this top."]}, "run_times": ["a search for a fragment's layers with the learned potential PET-MAD (86 atoms): 2,232 s on 16 vCPUs (AMD EPYC).", "anneals by molecular dynamics, and relaxations with a learned potential, and not DFT (73 atoms): 90 s on one shared H100.", "relaxations with a learned potential, and not DFT (73 atoms): 1 s on one shared H100.", "rev-vdW-DF2 relaxation of a slab in our DFT code, 5 runs (73 atoms): 52 to 130 s each on 16 vCPUs (AMD EPYC, Intel Xeon).", "rev-vdW-DF2 single point on a slab in our DFT code, with a search for lower electronic states, 4 runs (73 to 76 atoms): 71 to 577 s each on 16 vCPUs (AMD EPYC, Intel Xeon).", "a search for a fragment's poses with the learned potential PET-MAD (67 atoms): 107 s on 16 vCPUs (AMD EPYC).", "a search for a step's saddles with the learned potential PET-MAD, 2 runs (67 to 76 atoms): 517 to 1,069 s each on 16 vCPUs (AMD EPYC).", "a search for a fragment's poses among spectators with the learned potential PET-MAD (76 atoms): 439 s on 16 vCPUs (Intel Xeon).", "rev-vdW-DF2 search for a saddle and its ends in our DFT code, with the learned potential PET-MAD choosing the steps (76 atoms): 2,350 s on 16 vCPUs (AMD EPYC).", "r²SCAN+rVV10 single point on a slab in our DFT code, with a search for lower electronic states, 2 runs (73 to 76 atoms): 482 to 504 s each on 16 vCPUs (Intel Xeon).", "optB88-vdW single point on a slab in our DFT code, with a search for lower electronic states, 2 runs (73 to 76 atoms): 66 to 162 s each on 16 vCPUs (Intel Xeon).", "RPBE single point on a slab in our DFT code, with a search for lower electronic states, 2 runs (73 to 76 atoms): 38 to 56 s each on 16 vCPUs (AMD EPYC).", "rev-vdW-DF2 force constants of an adsorbate by finite differences in our DFT code (76 atoms): 347 s on 16 vCPUs (Intel Xeon)."]}